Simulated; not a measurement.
{"formula": "C10H8CoN6O4S2", "space_group": "P-1", "property": "altermagnetism and spin splitting", "method": {"name": "r²SCAN+rVV10", "program": "dft", "known_error": "Its classing of a given order agreed with a second analysis for all 137 antiferromagnets in our tests, so it is as sure as the calculated order and structure."}, "notes": ["In the calculated order, spins are opposed in all of the Co–Co pairs at 6.83 Å and in none at 6.99 Å. The real crystal's pattern can be another.", "The remaining notes are on the crystal's structure and ground state.", "Without a U, the gap in r²SCAN+rVV10 of a compound with moments on an open d shell can be several times too narrow.", "r²SCAN+rVV10 can choose the wrong magnetic order, or give one to a crystal that really has none."], "values": {"is_altermagnet": false, "largest_spin_moment_within_a_sphere_μB": 2.48}, "structure": {"cell": {"a": 6.831, "b": 6.985, "c": 7.998, "alpha": 83.85, "beta": 65.76, "gamma": 75.52}, "sites": [["Co", "1a", 0, 0, 0], ["C", "2i", 0.1689, 0.2953, 0.6756], ["C", "2i", 0.1898, 0.9072, 0.5187], ["C", "2i", 0.1962, 1.0053, 0.3597], ["C", "2i", 0.3402, 0.5448, 0.9332], ["C", "2i", 0.4261, 0.3526, 0.9655], ["O", "2i", 0.0121, 0.181, 0.1867], ["O", "2i", 0.3375, 0.8769, 0.9367], ["N", "2i", 0.0064, 0.0957, 0.3411], ["N", "2i", 0.0874, 0.2102, 0.8132], ["N", "2i", 0.4145, 0.6924, 0.9681], ["H", "2i", 0.2159, 0.5877, 0.8771], ["H", "2i", 0.3361, 0.8318, 0.5414], ["H", "2i", 0.3479, 0.0172, 0.2449], ["H", "2i", 0.3681, 0.2308, 0.9436], ["S", "2i", 0.2848, 0.4081, 0.4873]], "relaxed_in": "r²SCAN+rVV10", "starting_structure": "a measured one from the Crystallography Open Database"}, "ground_state": {"method": "r²SCAN+rVV10", "program": "dft", "energy_above_hull_meV_per_atom": 480, "magnetic_order": "antiferromagnetic"}, "notes_on_the_results": {"notes": ["It isn't an altermagnet, since a translation takes one spin's atoms to the other's, which makes the two spins' bands the same at every k-point. None of the orders that were searched is one."]}}